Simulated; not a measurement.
{"formula": "Sc2MnFeSi2C", "space_group": "Cm", "property": "relaxed structure and formation energy", "method": {"name": "r²SCAN", "program": "dft", "known_error": "On magnetic metals in our tests, it missed measured formation enthalpies by 0.08 eV per atom and volumes by 2% on average. Its competing phases and elements may have used any of our builds. Put on one zero, their energies agreed within 0.13 meV per atom in nine of ten, but about one magnetic run in fifty ended in another state."}, "notes": ["A learned potential took the relaxation's first steps, and DFT finished it. No distortion of lower symmetry was looked for, except any that an order of spins or orbitals brings, so the crystal may be unstable against one.", "The hull is built from a list of measured and predicted phases of these elements, in the same method. Most of those were relaxed by a learned potential and then loosely by DFT, which in a few left the potential's cell as it was.", "In our tests the cohesive energies of 22 transition metals missed by 0.4 eV per atom on average, and a compound carries its elements' errors in proportion.", "The states at the Fermi level are averaged over about 0.1 eV.", "A label such as Sc1 counts that element's sites, in the structure's order.", "Our list of phases has no other structure of this formula, so none was compared.", "r²SCAN puts the magnetic metals Cr, Fe and Co too low in energy beside many of their compounds, so one that has been made can seem unstable, most of all where that element is among its competing phases. In our tests, the formation energies of CoSb, Co₂P, Zr₂Co, HfCo₂, FeGe, FeSi and Cr₃Si lay about 0.1 to 0.2 eV per atom above measured ones, but those of Pt's alloys with Cr or Fe (CrPt₃, FePt, FePt₃ and Fe₃Pt) lay about as far below.", "r²SCAN can give a metal moments that are too large, or that the real one lacks, and can choose the wrong order."], "structure": {"cell": {"a": 10.338, "b": 3.587, "c": 6.615, "beta": 126.44}, "sites": [["Sc", "2a", 0, 0, 0], ["Sc", "2a", 0.1321, 0, 0.5691], ["Mn", "2a", 0.3628, 0, 0.1994], ["Fe", "2a", 0.7689, 0, 0.3704], ["Si", "2a", 0.4231, 0, 0.6117], ["Si", "2a", 0.7051, 0, 0.9545], ["C", "2a", 0.5659, 0, 0.2854]], "relaxed_in": "r²SCAN", "before_relaxation": {"source": "a calculated one from the Open Quantum Materials Database", "space_group": "Cm", "cell": {"a": 10.231, "b": 3.779, "c": 6.429, "beta": 128.41}, "sites": [["Sc", "2a", 0, 0, 0], ["Sc", "2a", 0.1249, 0, 0.5784], ["Mn", "2a", 0.3593, 0, 0.1914], ["Fe", "2a", 0.7693, 0, 0.3906], ["Si", "2a", 0.4104, 0, 0.5949], ["Si", "2a", 0.7122, 0, 0.9851], ["C", "2a", 0.5637, 0, 0.2903]]}}, "values": {"formation_energy_eV_per_atom": -0.598, "energy_above_hull_meV_per_atom": 5, "cohesive_energy_eV_per_atom": 5.3, "band_gap_eV": 0.0, "states_at_fermi_level_per_eV_per_atom": 0.39, "unenhanced_sommerfeld_coefficient_mJ_per_K2_per_mol_of_atoms": 0.91, "density_g_per_cm3": 4.52, "volume_Å3_per_atom": 14.1, "magnetic_order": "antiferromagnetic", "kind_of_order_is_decided_in_this_method": true, "net_moment_μB_per_formula_unit": 0.0, "dimensions_of_bonding": 3, "is_polar": true, "nearest_neighbours_Å": {"Fe–C": 1.82, "Mn–C": 1.82, "Fe–Si": 2.3, "Mn–Si": 2.32, "Sc–C": 2.38}, "neighbours": {"Sc1": "2 C at 2.39 Å (97° apart), 5 Si (2 at 2.83, 1 at 2.88 and 2 at 2.93 Å), 2 Fe at 2.98 Å, 3 Mn (2 at 3.03 and 1 at 3.15 Å) and 5 Sc (1 at 3.15, 2 at 3.59 and 2 at 3.60 Å) [1 more Fe at 3.35 Å]", "Sc2": "2 C at 2.38 Å (98° apart), 5 Si (2 at 2.83, 1 at 2.85 and 2 at 2.95 Å), 3 Mn (2 at 2.98 and 1 at 3.36 Å), 3 Fe (2 at 3.03 and 1 at 3.16 Å) and 5 Sc (1 at 3.15, 2 at 3.59 and 2 at 3.60 Å)", "Mn": "1 C at 1.82 Å, 3 Si (2 at 2.32 and 1 at 2.41 Å), 2 Fe at 2.60 Å and 6 Sc at 2.98 to 3.36 Å", "Fe": "1 C at 1.82 Å, 3 Si (2 at 2.30 and 1 at 2.42 Å), 2 Mn at 2.60 Å and 5 Sc (2 at 2.98, 2 at 3.03 and 1 at 3.16 Å)", "Si1": "2 Fe at 2.30 Å, 1 Si at 2.41 Å, 1 Mn at 2.41 Å and 5 Sc (2 at 2.83, 1 at 2.85 and 2 at 2.95 Å)", "Si2": "2 Mn at 2.32 Å, 1 Si at 2.41 Å, 1 Fe at 2.42 Å and 5 Sc (2 at 2.83, 1 at 2.88 and 2 at 2.93 Å)", "C": "1 Mn at 1.82 Å, 1 Fe at 1.82 Å (Mn–C–Fe 180°) and 4 Sc (2 at 2.38 and 2 at 2.39 Å) [CMnFeSc₄ octahedron, angles 83 to 98°]"}, "shortest_distances_of_other_pairs_Å": {"Mn–Mn": 3.59, "Fe–Fe": 3.59}, "lowest_mixture_of_other_formulas": [{"formula": "ScFe2Si2", "space_group": "Pbcm", "share_of_atoms": 0.357, "formation_energy_eV_per_atom": -0.567, "structure_is_from": "the Materials Project"}, {"formula": "Sc2Mn2Si2C", "space_group": "C2/m", "share_of_atoms": 0.333, "formation_energy_eV_per_atom": -0.615, "structure_is_from": "OQMD"}, {"formula": "Sc3MnC4", "space_group": "Immm", "share_of_atoms": 0.191, "formation_energy_eV_per_atom": -0.554, "structure_is_by_analogy": true}, {"formula": "Sc2MnSi2", "space_group": "C2/m", "share_of_atoms": 0.119, "formation_energy_eV_per_atom": -0.754, "structure_is_by_analogy": true}], "energy_above_that_mixture_meV_per_atom": 5}, "notes_on_the_results": {"notes": ["The formation energy is relative to hcp Sc (ferromagnetic in r²SCAN, unlike the real metal; the moments lower that metal by about 40 meV per Sc atom), antiferromagnetic δ-Mn (lower in r²SCAN than its usual form), ferromagnetic bcc Fe, diamond Si and graphite."]}, "run_times": {"relaxation_and_ground_state": ["The learned potential PET-OMat, first guess at the structure, which DFT may not use (7 atoms): 10 s on 4 vCPUs (AMD EPYC).", "r²SCAN single point (7 atoms, 96 k-points, spin-polarised): 49 s on 4 vCPUs (AMD EPYC).", "r²SCAN relaxation, 8 runs: from 11 s (7 atoms, 400 k-points, 8 steps) to 45 s (14 atoms, 180 k-points, spin-polarised, 8 steps) on 16 vCPUs (AMD EPYC), summing to 3.8 min.", "r²SCAN single point, 2 runs (7 atoms): 16 s (450 k-points, light settings) and 18 s (108 k-points, spin-polarised) on 4 vCPUs (AMD EPYC).", "r²SCAN single point, 38 runs (spin-polarised): from 8 s (7 atoms, 450 k-points, light settings) to 52 s (28 atoms, 120 k-points, light settings) on 16 vCPUs (AMD EPYC), summing to 14 min.", "r²SCAN relaxation (7 atoms, 360 k-points, spin-polarised, 11 steps): 4.0 min on 16 vCPUs (AMD EPYC).", "r²SCAN single point with band energies (14 atoms, 576 k-points, bands at 314 k-points, spin-polarised): 66 s on 16 vCPUs (AMD EPYC).", "Together these used 6.2 vCPU-hours."]}}